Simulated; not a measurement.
{"fragment": "CH3O", "formula": "CH3O", "covered_by": "CO*, 14 in the cell, or 12.5 a nm²", "face": "Mo(110)", "about": "Part of a network of reactions for the thermal atomic layer deposition of Mo on itself. The slab was cut from the crystal at rev-vdW-DF2's lattice (a = 3.149 Å), and is 6.7 Å thick, with its lowest 50% of atoms held. In rev-vdW-DF2's tests of this slab with Cl, CO and an adatom, a finer k-mesh than the energies' moved an energy of adsorption by up to 0.03 eV (1.5%), a wider cell (where the site was the same) by 0.02 eV (0.8%), and more held layers by 0.02 eV (0.9%), where the percentages are of those energies' mean size. ", "method": "Plane-wave PAW DFT in our DFT code. rev-vdW-DF2 made the structures and vibrations, from starts that learned potentials proposed, and r²SCAN+rVV10, optB88-vdW and RPBE are single points on those structures. optB88-vdW is close kin to rev-vdW-DF2, so their agreement shows little. RPBE has no dispersion, so it binds large fragments too weakly, to the slab and to each other. A star marks what is adsorbed. Energies are electronic, with no zero-point energy unless they say so. PET-MAD ran with D3 dispersion. The slab is Mo64, with its lowest 32 atoms held, in a cell of 1.12 nm² by 22.5 Å, with a dipole correction. Its k-mesh is 2×2 shifted for structures and 3×3 for energies, which are extrapolated from a Gaussian smearing of 0.2 eV. Each energy had a search for lower electronic states. rev-vdW-DF2's also tested for a magnet, and the other methods have spin only where it found one. In a bond or a structure the slab's atoms are marked (s) and the layer's (l), and z is from the slab's highest atom under the layer alone. Atoms count as bonded within 1.22 times the sum of their covalent radii plus 0.1 Å, and hollows of different stacking aren't told apart. Wavenumbers are with the slab held still, so by the reduced mass the stretch of a bond to one of its atoms is too low, by up to about half where that atom is much the lighter. The layer is held still too, so the stretch of a heavy atom's bond to one of its light atoms can be several times too low. The layer's copies are spectators, and whatever the equation names is added to them. Every structure has that same count, which stay whole on the slab but are arranged anew, and its energy is taken against the layer alone, as its own search arranged it, which needn't be the lowest way. What is added can squeeze the spectators into the rest of a small cell, which can cost more than on a wide face at this coverage. Only a metal atom that is added, bare or in a complex, may bond to spectators, and not if one of its ligands is their like. Any other bond to one counts as another species, and so as another step. Whether such a layer would form, or last at a process's temperature, isn't tested here.", "the_layer_alone_in_rev-vdW-DF2": {"copies_by_their_bonds": {"C to 1 Mo": 6, "C to 2 Mo": 4, "C to 3 Mo": 4}}, "known_errors": ["Against 9 binding energies of H, O and small molecules on Ru, Rh and Ir, derived from measurements, the mean absolute error was 0.33 eV (29% of the mean size) in rev-vdW-DF2, 0.49 (43%) in r²SCAN+rVV10, 0.33 (29%) in optB88-vdW and 0.29 (25%) in RPBE. In rev-vdW-DF2, all of them were too strong. RPBE's error is mostly that of NH₃ and two alkanes, which it binds too weakly or not at all. In rev-vdW-DF2, 7 differences between them of over 0.2 eV (0.61 on average) were 25% off, and 100% had the right sign. So rev-vdW-DF2 missed our pass mark (0.2 eV and 25%, with differences under 50% off and 85% right in sign). Trends between faces are barely tested. No measured case had a halogen, a precursor or a large ligand, or was on Mo or a compound.", "That check is of clean faces. Among spectators only two values were checked, water's binding among O on Ru and CO's barrier to burning among O on Rh (with 0.44 of a layer, against the measured 0.5), and the mean absolute error was 0.18 eV (20% of the mean size) in rev-vdW-DF2, 0.33 (37%) in r²SCAN+rVV10, 0.18 (21%) in optB88-vdW and 0.27 (30%) in RPBE. These are too few for a pass.", "A lower arrangement may exist. A fragment that is no step's reactant has seldom had such a start.", "Of 161 random states and tops on covered faces, a search twice as long from another seed found one lower by over 0.1 eV for 29 (18%), by 1.12 eV at most, and only a higher one for 25. It found one for 1 of the 2 that had none.", "In 14 random cases with no spin in the narrower cells, VASP's r²SCAN+rVV10 gave the saddles' heights over their two ends within 0.008 eV of this program's on average (1.0% of their mean size), and 0.04 eV at worst."], "search": "The learned potential PET-MAD relaxed 72 starts, and then 32 changes to the lowest. Some were set aside, as it bonded to a spectator (5 starts); it broke up (3 starts); two spectators came within bonding distance (1 start). Another learned potential relaxed the lowest again. DFT relaxed 6 of the proposed structures.", "reaction": "CH4(g) + H2O(g) → CH3O* + 1.5 H2(g)", "its_energy_eV": {"covered": {"rev-vdW-DF2": 0.17, "r²SCAN+rVV10": -0.15, "optB88-vdW": 0.24, "RPBE": 1.94, "range": "2.09 eV, 334% of their mean size (0.39 eV without RPBE)", "signs": "differ"}, "clean": {"rev-vdW-DF2": -0.54, "r²SCAN+rVV10": -0.57, "optB88-vdW": -0.63, "RPBE": 0.31}}, "rise_from_the_clean_face_eV": {"rev-vdW-DF2": 0.71, "r²SCAN+rVV10": 0.42, "optB88-vdW": 0.87, "RPBE": 1.64, "range": "1.22 eV, 134% of their mean size (0.45 eV without RPBE)", "signs": "agree"}, "in_rev-vdW-DF2": {"bonded": "O to 3 Mo", "bonded_on_the_clean_face": "O to 3 Mo", "bonds_to_the_slab_Å": {"O5–Mo(s)": [2.12, 2.17, 2.23]}, "own_bonds_Å": {"C1–H2": 1.09, "C1–H3": 1.09, "C1–H4": 1.09, "C1–O5": 1.48}, "bader_charge_e": -0.47, "bader_charges_e": {"C1": 0.38, "H2": 0.11, "H3": 0.06, "H4": 0.09, "O5": -1.1}, "work_function_eV": {"the_layer_alone": 6.69, "with_it": 6.66}, "wavenumbers_cm-1": "210 281 288 327 350 405 864 1120 1122 1415 1426 1443 3009 3106 3153", "to_the_nearest_spectators_Å": ["H2–O(l) 2.02", "H2–O(l) 2.30", "H4–O(l) 2.43"], "structure_Å": "C1 0.00 0.00 2.80; H2 0.14 -1.01 3.18; H3 -1.00 0.37 3.03; H4 0.77 0.67 3.19; O5 0.13 -0.04 1.33; Mo(s) -1.34 -0.77 -0.10; Mo(s) 0.43 1.72 -0.01; Mo(s) 1.41 -0.88 -0.14; O(l) 1.26 -2.62 2.74; O(l) -1.50 -2.55 2.74; O(l) 2.32 2.50 2.84"}, "run_times": ["a search for a fragment's layers with the learned potential PET-MAD (104 atoms): 2,762 s on 16 vCPUs (AMD EPYC).", "anneals by molecular dynamics, and relaxations with a learned potential, and not DFT (92 atoms): 118 s on one shared H100.", "relaxations with a learned potential, and not DFT, 2 runs (92 to 97 atoms): 1 to 2 s each on one shared H100.", "rev-vdW-DF2 relaxation of a slab in our DFT code, 10 runs (92 to 97 atoms): 68 to 471 s each on 16 vCPUs (AMD EPYC, Intel Xeon).", "rev-vdW-DF2 single point on a slab in our DFT code, with a search for lower electronic states, 3 runs (92 to 97 atoms): 21 to 321 s each on 16 vCPUs (AMD EPYC).", "a search for a fragment's poses with the learned potential PET-MAD (69 atoms): 102 s on 16 vCPUs (AMD EPYC).", "a search for a fragment's poses among spectators with the learned potential PET-MAD (97 atoms): 359 s on 16 vCPUs (Intel Xeon).", "r²SCAN+rVV10 single point on a slab in our DFT code, with a search for lower electronic states, 2 runs (92 to 97 atoms): 139 to 224 s each on 16 vCPUs (AMD EPYC).", "optB88-vdW single point on a slab in our DFT code, with a search for lower electronic states, 2 runs (92 to 97 atoms): 37 to 105 s each on 16 vCPUs (AMD EPYC, Intel Xeon).", "RPBE single point on a slab in our DFT code, with a search for lower electronic states, 2 runs (92 to 97 atoms): 37 to 41 s each on 16 vCPUs (AMD EPYC).", "rev-vdW-DF2 force constants of an adsorbate by finite differences in our DFT code (97 atoms): 620 s on 16 vCPUs (AMD EPYC)."]}